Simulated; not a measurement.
{"formula": "In3AlF6", "space_group": "Fmmm", "property": "effective masses", "method": {"name": "r²SCAN without spin–orbit coupling or phonons, as the bare bands' conductivity masses, averaged over each edge's carriers at 300 K", "program": "The DFT code and BoltzTraP2 26.3.1", "known_error": "In our tests against HSE06 with spin–orbit coupling, r²SCAN's mean masses were 8% off for the electrons of 12 semiconductors and 13% off for the holes of nine, which were mostly too light."}, "notes": ["A carrier's mass is the harmonic mean over directions.", "The distance to the next band is the least at one k-point, among the states within 0.1 eV of the edge.", "Coordinates of k are in the reciprocal axes of the conventional cell.", "The remaining notes are on the crystal's structure and ground state.", "The gap of a halide in r²SCAN is typically 25 to 35% too narrow, by our tests."], "values": {"electron_mass_mₑ": 0.43, "electron_masses_by_direction_mₑ": {"along a": 0.17, "along c": 1.5, "along b": 2.0}, "electron_density_of_states_mass_mₑ": 1.7, "effective_density_of_conduction_states_at_300_K_per_cm3": 5.8e+19, "conduction_bottom_at": "near k = (0, 0.29, 1)", "distance_to_the_next_conduction_band_eV": 1.78, "hole_mass_mₑ": 0.71, "hole_masses_by_direction_mₑ": {"along a": 0.33, "along b": 0.95, "along c": 12}, "hole_density_of_states_mass_mₑ": 1.4, "effective_density_of_valence_states_at_300_K_per_cm3": 4.1e+19, "valence_top_at": "Γ", "distance_to_the_next_valence_band_eV": 0.24}, "structure": {"cell": {"a": 7.367, "b": 8.866, "c": 10.456}, "sites": [["In", "4a", 0, 0, 0], ["In", "8f", 0.25, 0.25, 0.25], ["Al", "4b", 0, 0, 0.5], ["F", "8h", 0, 0.2957, 0], ["F", "16n", 0.1747, 0, 0.3771]], "relaxed_in": "r²SCAN", "starting_structure": "a calculated one from the Alexandria database"}, "ground_state": {"method": "r²SCAN", "program": "dft", "energy_above_hull_meV_per_atom": 110, "magnetic_order": "none"}, "run_times": {"this_property": ["r²SCAN single point with band energies, 2 runs (10 atoms, 4×4×4 k-mesh): 5 s (bands at 1 k-point) and 11 s (bands at 64 k-points) on 4 vCPUs (AMD EPYC).", "r²SCAN single point with band energies, 5 runs (10 atoms, 4×4×4 k-mesh): from 7 s (bands at 229 k-points) to 10 s (bands at 320 k-points) on 16 vCPUs (AMD EPYC), summing to 44 s.", "BoltzTraP2, band interpolation and Boltzmann transport (10 atoms, 3 bands, 783 irreducible k-points): 32 s on 4 vCPUs (AMD EPYC).", "Together these used 15 vCPU-minutes."]}}